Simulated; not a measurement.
{"formula": "Ce2W2N5H", "space_group": "Amm2", "property": "band gap", "method": {"name": "HSE06, without phonons or spin–orbit coupling", "program": "dft", "known_error": "In our tests HSE06 left no gap in two magnets that are measured to have one of about 1 eV or more."}, "notes": ["The calculation keeps the crystal's symmetry, so it could miss a gap that needs orbitals or charges to order, or atoms to pair.", "The remaining notes are on the crystal's structure and ground state.", "r²SCAN leaves the 4f electron of trivalent Ce at the Fermi level, which can make an insulator a metal. A partly filled 4f shell has several states in r²SCAN, and a calculation can end in one that is up to 0.1 eV per atom above the lowest.", "r²SCAN can give a metal moments that are too large, or that the real one lacks, and can choose the wrong order."], "caution": "The crystal's structure or ground state is in some doubt; see the notes after the results.", "structure": {"cell": {"a": 3.994, "b": 7.571, "c": 7.984}, "sites": [["Ce", "2a", 0, 0, 0], ["Ce", "2a", 0, 0, 0.483], ["W", "4e", 0.5, 0.2491, 0.7385], ["N", "2b", 0.5, 0, 0.2023], ["N", "4d", 0, 0.2228, 0.7421], ["N", "4e", 0.5, 0.2111, 0.4917], ["H", "2b", 0.5, 0, 0.8149]], "relaxed_in": "r²SCAN", "starting_structure": "a calculated one, made by putting other elements into a structure from the Materials Project or the Crystallography Open Database and relaxing it with the learned potential PET-OMat"}, "values": {"band_gap_eV": 0.0}, "ground_state": {"method": "r²SCAN", "program": "dft", "energy_above_hull_meV_per_atom": 0, "band_gap_eV": 0.0, "band_gap_with_spin_orbit_eV": 0.0, "magnetic_order": "ferromagnetic", "kind_of_order_is_decided_in_this_method": false}, "notes_on_the_results": {"notes": ["Neither spin has a gap at the Fermi level in HSE06.", "The remaining notes are on the crystal's structure and ground state.", "The magnetic order is undecided, since an order that lay near or below parallel spins in rougher runs has no final run on this structure.", "A distortion to a lower symmetry strains the crystal by up to 0.3% and shifts atoms by up to 0.08 Å, which is averaged out in the structure that is given."]}, "run_times": {"this_property": ["HSE06 single point with band energies, 2 runs (20 atoms, 72 k-points, bands at 9 k-points, spin-polarised): 23 to 37 min each on 16 vCPUs.", "PBEsol+U single point, 5 runs (20 atoms, 12 k-points, spin-polarised): 37 s to 3.9 min each on 4 vCPUs (Intel Xeon), summing to 6.7 min.", "PBEsol+U search for the lowest filling of the orbitals (20 atoms, 12 k-points, spin-polarised, light settings): 92 s on 4 vCPUs (Intel Xeon).", "Together these used 17 vCPU-hours."]}}